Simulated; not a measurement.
{"formula": "Ba3RuO6", "space_group": "C2/m", "property": "electronic permittivity and Born charges", "method": {"name": "HSE06 perturbation theory, with the ions held, on the structure from r²SCAN, in its magnetic order", "program": "dft", "known_error": "In our tests of HSE06 on 15 magnetic insulators, beside four in which it gave no value or didn't finish, the electronic permittivity was typically 6% from the measured one, and no crystal's mean error was much over 10%, except in two compounds of Eu, whose values were 20 and 51% too high, but no tested crystal had a moment on a 4d or 5d metal."}, "notes": ["HSE06, or a U, can also open a gap in a crystal that is really a metal, and an insulator's response then doesn't apply to it.", "The indices and the reflectance, at normal incidence, hold well below the gap and above the vibrations, and the polarisability is by Clausius and Mossotti's relation. A single permittivity is a mean over directions, and the single index and the reflectance follow from the mean electronic permittivity. The principal indices are listed lowest first, and the birefringence is their spread.", "Tensors have x along a and y in the plane of a and b, and a Born tensor is that of the atom at its site's listed position, with a row for each direction of the field. An element's sites are numbered in the structure's order.", "The structure's stability wasn't tested in HSE06.", "The remaining notes are on the crystal's structure and ground state.", "Without a U, r²SCAN can turn an insulating oxide or halide with moments into a metal.", "r²SCAN can give a metal moments that are too large, or that the real one lacks, and can choose the wrong order."], "caution": "Some of these results are doubtful; see the notes after them.", "values": {"electronic_permittivity": 5.03, "refractive_index": 2.24, "principal_refractive_indices": [2.204, 2.236, 2.29], "birefringence": 0.086, "reflectance_below_the_gap": 0.147, "electronic_polarisability_Å3_per_formula_unit": 22.8, "electronic_permittivity_tensor": [[5.19, 0, 0.14], [0, 5.0, 0], [0.14, 0, 4.91]], "born_charges_e": [{"site": "Ba1", "mean": 3.63, "tensor": [[3.4, 0, -0.56], [0, 3.32, 0], [0.61, 0, 4.15]]}, {"site": "Ba2", "mean": 2.72, "tensor": [[2.79, 0, 0.18], [0, 2.82, 0], [-0.14, 0, 2.56]]}, {"site": "Ru", "mean": 7.09, "tensor": [[7.29, 0, 0.03], [0, 7.22, 0], [0.52, 0, 6.77]]}, {"site": "O1", "mean": -2.7, "tensor": [[-2.84, 0, -1.55], [0, -1.75, 0], [-1.57, 0, -3.52]]}, {"site": "O2", "mean": -2.69, "tensor": [[-2.65, 1.16, 0.82], [1.17, -3.17, -0.96], [0.57, -0.81, -2.25]]}]}, "structure": {"cell": {"a": 10.41, "b": 6.052, "c": 6.326, "beta": 123.18}, "sites": [["Ba", "2a", 0, 0, 0], ["Ba", "4i", 0.2394, 0, 0.7228], ["Ru", "2d", 0, 0.5, 0.5], ["O", "4i", 0.2955, 0, 0.2082], ["O", "8j", 0.0558, 0.2746, 0.3478]], "relaxed_in": "r²SCAN", "starting_structure": "a calculated one from the Alexandria database"}, "ground_state": {"method": "r²SCAN", "program": "dft", "energy_above_hull_meV_per_atom": 59, "magnetic_order": "antiferromagnetic", "kind_of_order_is_decided_in_this_method": false}, "notes_on_the_results": {"notes": ["The crystal has no gap in r²SCAN, and a separate run found one of 1.19 eV in HSE06.", "Where the gap without exact exchange is narrow or closed, as it is here, HSE06's electronic permittivity can be far off.", "The remaining notes are on the crystal's structure and ground state.", "The magnetic order is undecided, since the lowest states are too close to rank with confidence.", "The ground state leaves out spin–orbit coupling, which is strong on Ru, and can change or remove the moments, and with them the order and any gap."]}, "run_times": {"this_property": ["HSE06 single point (20 atoms, 24 k-points, spin-polarised): 48 s on 16 vCPUs (AMD EPYC).", "HSE06 DFPT permittivity and Born charges with their ground state (20 atoms, 24 k-points, spin-polarised): 52 min on 32 vCPUs (AMD EPYC).", "Together these used 28 vCPU-hours."]}}